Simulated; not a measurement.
{"formula": "C13H10N2O3", "space_group": "P-1", "property": "Bader charges", "method": {"name": "r²SCAN+rVV10, with Bader's analysis of the density", "program": "our DFT code", "known_error": "In our tests on over 100 crystals, our DFT code's and VASP's mean charges of an element differed by 0.01 e in the median, and by about 0.3 e at most, in perchlorates, where our DFT code's match a calculation with all the electrons."}, "notes": ["Sites are numbered by element in the order of the structure's list, and are given only where an element's atoms differ by 0.05 e or more.", "A Bader charge is not an oxidation state: in a salt it's usually smaller, and in an alloy it also counts how the atoms share the space.", "Our own script averages the atoms' charges, and gives any maximum of the density on a bond between two like atoms of a non-metal or metalloid to those atoms."], "caution": "The crystal's structure or ground state is in some doubt; see the notes after the results.", "structure": {"cell": {"a": 5.196, "b": 7.904, "c": 12.945, "alpha": 100.91, "beta": 98.59, "gamma": 92.15}, "sites": [["C", "2i", 0.0651, 0.4507, 0.1563], ["C", "2i", 0.0793, 0.3527, 0.7008], ["C", "2i", 0.1195, 0.441, 0.806], ["C", "2i", 0.1465, 0.6266, 0.3677], ["C", "2i", 0.2037, 0.9345, 0.8046], ["C", "2i", 0.1993, 0.8456, 0.701], ["C", "2i", 0.288, 0.4287, 0.2252], ["C", "2i", 0.3302, 0.5158, 0.3308], ["C", "2i", 0.4005, 0.063, 0.8475], ["C", "2i", 0.3936, 0.8838, 0.6434], ["C", "2i", 0.4089, 0.7889, 0.5336], ["C", "2i", 0.4043, 0.896, 0.2078], ["C", "2i", 0.4077, 0.9887, 0.3098], ["H", "2i", 0.0102, 0.754, 0.5011], ["H", "2i", 0.0336, 0.3818, 0.0743], ["H", "2i", 0.0472, 0.7439, 0.6673], ["H", "2i", 0.0587, 0.9049, 0.8516], ["H", "2i", 0.2227, 0.2687, 0.6706], ["H", "2i", 0.2975, 0.4281, 0.8584], ["H", "2i", 0.2566, 0.9634, 0.355], ["H", "2i", 0.2545, 0.7947, 0.1711], ["H", "2i", 0.4303, 0.343, 0.196], ["H", "2i", 0.5048, 0.4998, 0.3839], ["O", "2i", 0.2446, 0.1096, 0.0074], ["O", "2i", 0.3798, 0.2224, 0.4989], ["O", "2i", 0.4391, 0.7168, 0.0099], ["N", "2i", 0.1783, 0.719, 0.474], ["N", "2i", 0.4029, 0.1589, 0.956]], "relaxed_in": "r²SCAN+rVV10", "starting_structure": "a measured one from the Crystallography Open Database"}, "values": {"mean_charges_e": {"C": 0.14, "H": 0.13, "O": -0.74, "N": -0.48}, "charges_of_unlike_sites_e": {"C1": -0.03, "C2": -0.04, "C3": -0.05, "C4": 0.34, "C5": 0.02, "C6": -0.02, "C7": -0.04, "C8": -0.02, "C9": 0.21, "C10": -0.03, "C11": 1.51, "C12": 0.02, "C13": 0.0, "H1": 0.49, "H2": 0.08, "H3": 0.09, "H4": 0.14, "H5": 0.08, "H6": 0.07, "H7": 0.09, "H8": 0.13, "H9": 0.08, "H10": 0.07, "O1": -0.49, "O2": -1.24, "O3": -0.48, "N1": -1.33, "N2": 0.37}, "mean_basin_volumes_Å3": {"C": 10.0, "H": 5.5, "O": 16.5, "N": 10.7}}, "ground_state": {"method": "r²SCAN+rVV10", "program": "our DFT code", "energy_above_hull_meV_per_atom": 314, "magnetic_order": "none"}, "notes_on_the_results": {"notes": ["The remaining notes are on the crystal's structure and ground state.", "Its volume ends 8% smaller and its cell's b ends 6% shorter than in the measured structure from which it began. The calculation leaves out thermal and zero-point expansion.", "In our tests on crystals of molecules, so narrow a gap in r²SCAN+rVV10 was typically 25 to 40% narrower than HSE06's, which may itself be too narrow."]}, "run_times": {"this_property": ["Our DFT code, r²SCAN+rVV10 single point with Bader charges (56 atoms, 96 k-points): 39 s on 16 vCPUs (Intel Xeon)."]}}